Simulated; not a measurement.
{"formula": "Sc2NiPd5", "space_group": "Pbam", "property": "plasma frequency and Fermi velocity", "method": {"name": "r²SCAN", "program": "The DFT code and BoltzTraP2 26.3.1", "known_error": "In our tests on 28 metals, its plasma frequencies missed the measured ones by 13% in the median and were mostly too high, most of all in the magnets Fe and FeSn, at 1.7 and 2.6 times the measured."}, "notes": ["BoltzTraP2 interpolated the bands from 7092 irreducible k-points. The sums over the Fermi surface are at 300 K, without spin–orbit coupling. The plasma frequency is Drude's, unscreened. All electrons are taken to have one mean free path λ, which isn't calculated. Correlations that make electrons heavier are left out.", "These are the figures of the magnetic order that is given, and can change much with that order.", "The remaining notes are on the crystal's structure and ground state.", "r²SCAN can give a metal moments that are too large, or that the real one lacks, and can choose the wrong order."], "structure": {"cell": {"a": 5.556, "b": 11.093, "c": 3.945}, "sites": [["Sc", "4g", 0.2369, 0.3734, 0], ["Ni", "2b", 0, 0, 0.5], ["Pd", "2d", 0, 0.5, 0.5], ["Pd", "4g", 0.2285, 0.1177, 0], ["Pd", "4h", 0.0201, 0.7538, 0.5]], "relaxed_in": "r²SCAN", "starting_structure": "a calculated one from the Alexandria database"}, "values": {"plasma_frequency_eV": 4.05, "rms_fermi_velocity_1e5_m_per_s": 4.28, "resistivity_times_mean_free_path_1e-16_ohm_m2": 15.3, "lowest_plasma_frequency_eV": 3.57, "highest_plasma_frequency_eV": 4.39, "resistivity_times_mean_free_path_along_best_axis_1e-16_ohm_m2": 12.8, "resistivity_times_mean_free_path_along_worst_axis_1e-16_ohm_m2": 17.5, "spin_polarisation_of_current_percent": 15}, "ground_state": {"method": "r²SCAN", "program": "dft", "energy_above_hull_meV_per_atom": 14, "magnetic_order": "ferromagnetic"}, "notes_on_the_results": {"notes": ["The plasma frequency is 4.39 eV along a, 4.13 along b and 3.57 along c, with a root mean square of 4.05.", "The resistivity times λ is 12.8 × 10⁻¹⁶ Ω m² along a, 16.5 along b and 17.5 along c, with a harmonic mean of 15.3.", "The mean plasma frequency is 3.06 eV for the majority spin and 2.64 eV for the minority spin, which add in squares. In these sums the two spins have 0.12 and 0.40 states per eV and atom, with root-mean-square velocities of 6.68 and 3.20 × 10⁵ m/s. With one relaxation time, the current's spin polarisation is 15%, in favour of the majority spin."]}, "run_times": {"this_property": ["r²SCAN single point with band energies, 50 runs (16 atoms, 400 k-points, spin-polarised): from 41 s (bands at 160 k-points) to 4.9 min (bands at 254 k-points) on 16 vCPUs, summing to 64 min.", "BoltzTraP2, band interpolation and Boltzmann transport, 5 runs (16 atoms, 15 bands): from 10 s (64 irreducible k-points) to 46 s (2,608 irreducible k-points) on 4 vCPUs (Intel Xeon), summing to 92 s.", "BoltzTraP2, band interpolation and Boltzmann transport (16 atoms, 15 bands, 7,092 irreducible k-points): 3.9 min on 32 vCPUs (AMD EPYC).", "Together these used 19 vCPU-hours."]}}